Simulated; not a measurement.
{"formula": "Fr2KYI6", "space_group": "Fm-3m", "property": "electric field gradients and quadrupole couplings", "method": {"name": "r²SCAN+rVV10", "program": "dft", "known_error": "In our tests on 74 crystals, 83 quadrupole couplings of various elements lay typically 10% from the measured ones, and within 25% four times in five, though small ones can be far off."}, "notes": ["The gradients are for atoms at rest. Vzz is the tensor's principal value of largest size. A coupling is the size of eQVzz/h, for the isotope's tabulated quadrupole moment Q (Stone, IAEA, INDC(NDS)-0833, 2021).", "Spin–orbit coupling is left out, which can move the gradients at and beside I. In our tests it moved some heavy elements' by next to nothing, and Bi's in Bi₂Se₃ by over half.", "The remaining notes are on the crystal's structure and ground state.", "Nearly all the compounds of Fr from which the hull is built are copies of like elements' compounds, so a missing competing phase is likelier than usual.", "The gap of a halide in r²SCAN+rVV10 is typically 25 to 35% too narrow, by our tests.", "With spin–orbit coupling a gap in r²SCAN+rVV10 is usually too narrow, so it needn't be nearer the real one than the gap without."], "values": {"sites": {"Fr": {"Vzz_1e21_V_per_m2": 0.0}, "K": {"Vzz_1e21_V_per_m2": 0.0}, "Y": {"Vzz_1e21_V_per_m2": 0.0}, "I": {"Vzz_1e21_V_per_m2": 11.1, "asymmetry": 0.0, "Vzz_axis": "along ⟨100⟩ (along its bonds to K and Y)", "isotope": "127I", "quadrupole_coupling_size_MHz": 184, "highest_NQR_line_MHz": 55.3}}}, "structure": {"cell": {"a": 12.526}, "sites": [["Fr", "8c", 0.25, 0.25, 0.25], ["K", "4a", 0, 0, 0], ["Y", "4b", 0.5, 0.5, 0.5], ["I", "24e", 0.261, 0, 0]], "relaxed_in": "r²SCAN+rVV10", "starting_structure": "a guess, made by putting other elements into another crystal's structure, with its cell estimated from like compounds, by learned potentials and a fit to DFT's volumes"}, "ground_state": {"method": "r²SCAN+rVV10", "program": "dft", "energy_above_hull_meV_per_atom": 31, "magnetic_order": "none"}, "notes_on_the_results": {"notes": ["Among the atoms of I, Vzz lies along 3 different directions.", "By Löwdin's projections, I's p orbital along the axis of Vzz holds 1.77 electrons, and the two across it 1.89 each on average. These counts move charge from anions to cations, so they compare only between sites with like neighbours, and to about 0.03 electron. In our tests an imbalance of under 0.2 electron followed the gradient poorly."]}, "run_times": {"this_property": ["r²SCAN+rVV10 single point with electric field gradients (10 atoms, 5×5×5 k-mesh): 35 s on 4 vCPUs (Intel Xeon).", "r²SCAN+rVV10 single point (10 atoms, 5×5×5 k-mesh): 53 s on 4 vCPUs (Intel Xeon).", "Together these used 5.9 vCPU-minutes."]}}